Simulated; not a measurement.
{"formula": "RaEuCuFeO5", "space_group": "P4mm", "property": "altermagnetism and spin splitting", "method": {"name": "r²SCAN+U (U = 3 eV on Cu and 2.5 eV on Fe)", "program": "dft", "known_error": "Its classing of a given order agreed with a second analysis for all 137 antiferromagnets in our tests, so it is as sure as the calculated order and structure."}, "notes": ["These values belong to the calculated collinear order, which may well not be the real one, and another order would have others.", "The values leave out spin–orbit coupling.", "The remaining notes are on the crystal's structure and ground state.", "Nearly all the compounds of Ra from which the hull is built are copies of like elements' compounds, so a missing competing phase is likelier than usual.", "r²SCAN puts Eu's filled 4f levels too high, which narrows the gap of a compound of divalent Eu or closes it, and its volume can be 5% too small. It also binds trivalent Eu too weakly, by about 0.6 eV for each Eu atom beyond its usual error, in our test against measurement.", "Beside the open 4f shell of trivalent Ce, Eu or Yb, the gap in r²SCAN+U usually opens at the 4f levels, and was 4 to 8 times too narrow in our tests on five oxides.", "r²SCAN+U can choose the wrong magnetic order, or give one to a crystal that really has none.", "Where Cu is beyond divalent, the gap and the moments can be false: r²SCAN with a U gave both to LaCuO₃, whose films are paramagnetic metals (Wang et al., arXiv:2504.07369, 2025)."], "caution": "The crystal's structure or ground state is in some doubt; see the notes after the results.", "structure": {"cell": {"a": 3.913, "c": 7.927}, "sites": [["Ra", "1a", 0, 0, 0], ["Eu", "1a", 0, 0, 0.4733], ["Cu", "1b", 0.5, 0.5, 0.2632], ["Fe", "1b", 0.5, 0.5, 0.716], ["O", "1b", 0.5, 0.5, 0.949], ["O", "2c", 0.5, 0, 0.2861], ["O", "2c", 0.5, 0, 0.6537]], "relaxed_in": "r²SCAN+U (U = 3 eV on Cu and 2.5 eV on Fe)", "starting_structure": "a guess, made by putting other elements into another crystal's structure, with its cell estimated from like compounds, by learned potentials and a fit to DFT's volumes"}, "values": {"is_altermagnet": false, "largest_spin_moment_within_a_sphere_μB": 6.02}, "ground_state": {"method": "r²SCAN+U", "program": "dft", "energy_above_hull_meV_per_atom": 0, "magnetic_order": "antiferromagnetic"}, "notes_on_the_results": {"notes": ["In the calculated order, Cu and Fe spins are opposed in all of the Cu–Fe pairs at 3.59 Å and in all of the Cu–Cu pairs at 3.91 Å. In the calculated order, Eu spins are opposed in all of the Eu–Eu pairs at 3.91 Å and in none at 5.53 Å. The real crystal's pattern can be another.", "It isn't an altermagnet, since a translation takes one spin's atoms to the other's, which makes the two spins' bands the same at every k-point. None of the orders that were searched is one.", "The remaining notes are on the crystal's structure and ground state.", "Its Eu has a moment of about 6 μB, which marks it as trivalent, or nearly so. The real trivalent ion has no moment in its ground state, since its orbital moment, which is left out here, cancels its spin. r²SCAN+U also puts its one empty majority-spin 4f level at or just above the Fermi level, which closes any real gap or makes it far too narrow."]}}